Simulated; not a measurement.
{"formula": "Tm3Sb", "space_group": "P4_2/n", "property": "orbital make-up of the electronic states", "method": {"name": "r²SCAN+rVV10, with Löwdin's projections of the states", "program": "our DFT code", "known_error": "In our tests on 61 crystals, our DFT code and VASP agreed within 0.05 eV on a centre and 1 point on a share nine times in ten, but another choice of orbitals often changes a share by 10 to 60% of itself, and typically moves a centre by 0.1 eV, or by 0.3 for an early metal's d and 0.7 for a metal's p."}, "notes": ["Our DFT code projects the states on free atoms' orbitals, made orthogonal by Löwdin's method, and our own script averages over energy, so counts and shares are approximate.", "A shell's centre is the mean energy of the middle 80% of its filled states, over all its element's atoms, and its marks are the means around their 10% and 90% points. Its count includes its share of the bonds, so a formally empty shell has one too.", "Energies are from the Fermi level, and states are counted down to −17 eV. A shell may have gaps between its marks, so its centre is a mean and needn't be a level. Weight in a distant band can pull a mark far out, and the centre too.", "Densities of states are of both spins, and are converged to about 5%, except beside narrow peaks and in dips. Those at the Fermi level are averaged over about 0.1 eV, so beside a steep edge they take in its tail.", "The rest of the states lies in shells that aren't named, such as most elements' outer s, or in no orbital, as between the atoms. Most metals' empty p shells aren't projected on, so their neighbours' counts and shares take in part of that weight.", "The d shell of Tm is wide enough to take in part of the neighbours' states, so its weight in the filled states and at the Fermi level can be too high.", "These states are calculated without spin–orbit coupling, which would split Sb 5p.", "The remaining notes are on the crystal's structure and ground state.", "Tm is calculated as trivalent, with its 4f electrons held in the core, so their moment and levels are left out. Its PAW file is pslibrary's, regenerated with an added f projector that was set by agreement with VASP.", "The ground state's values with spin–orbit coupling are our DFT code's without it, plus the changes that VASP finds in r²SCAN, since our DFT code can't add it with our PAW files that hold 4f electrons in the core."], "caution": "The crystal's structure or ground state is in some doubt; see the notes after the results.", "structure": {"origin_choice": 2, "cell": {"a": 12.103, "c": 6.058}, "sites": [["Tm", "8g", 0.0343, 0.5731, 0.2345], ["Tm", "8g", 0.1046, 0.2199, 0.0376], ["Tm", "8g", 0.1413, 0.6661, 0.7127], ["Sb", "8g", 0.0504, 0.2084, 0.5419]], "relaxed_in": "r²SCAN+rVV10", "starting_structure": "a measured one from the Crystallography Open Database"}, "values": {"filled_shells": {"Tm 5d": {"electrons_per_atom": 2.1, "centre_eV": -1.53, "lower_mark_eV": -5.3, "upper_mark_eV": -0.2}, "Sb 5s": {"electrons_per_atom": 1.4, "centre_eV": -10.13, "lower_mark_eV": -10.5, "upper_mark_eV": -8.7}, "Sb 5p": {"electrons_per_atom": 3.7, "centre_eV": -3.46, "lower_mark_eV": -4.8, "upper_mark_eV": -1.8}}, "states_at_the_fermi_level_per_eV_per_atom": 0.78, "mean_states_per_eV_per_atom_in_ranges_from_the_fermi_level": {"−1.5 to 0 eV": 0.84, "−0.3 to 0 eV": 0.89, "0 to 0.3 eV": 0.96, "0 to 1.5 eV": 0.84}, "shares_at_the_fermi_level_percent": {"Tm 5d": 86, "Sb 5p": 4, "the rest": 10}, "states_at_the_fermi_level_per_eV_per_atom_of_its_element": {"Tm 5d": 0.89, "Sb 5s": 0.013, "Sb 5p": 0.11}}, "ground_state": {"method": "r²SCAN+rVV10", "program": "our DFT code", "energy_above_hull_meV_per_atom": null, "magnetic_order_without_4f_moments": "ferromagnetic", "kind_of_order_is_decided_in_this_method": false}, "notes_on_the_results": {"notes": ["Within 1.5 eV of the Fermi level the density of states, per eV and atom and averaged over about 0.1 eV, is highest (1.12) at +0.35 eV. Within 1.5 eV of the Fermi level it is lowest (0.61) at the lower end of that range.", "The remaining notes are on the crystal's structure and ground state.", "The magnetic order is undecided, since a rougher run with opposed spins, which are slight within the atomic spheres, ended near or below parallel spins and wasn't followed up. DFT often gives a metal weak moments, outside its 4f shells, that the real one lacks, so this one's may not be real. In the real crystal, ordered 4f spins can induce such weak moments, and set their order.", "Its lanthanide's own metal may have a lower magnetic order or stacking than we have counted, which could raise the energy above the hull slightly."]}, "run_times": {"this_property": ["Our DFT code, r²SCAN+rVV10 single point with density of states (32 atoms, 54 k-points, 396-point k-mesh for the density of states, spin-polarised): 21 min on 16 vCPUs (AMD EPYC)."]}}